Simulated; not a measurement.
{"formula": "ScInSe3", "space_group": "Cmc2_1", "property": "quasiparticle band gap", "method": {"name": "G₀W₀ from r²SCAN, without phonons or spin–orbit coupling, but for the values that name the coupling", "program": "dft", "known_error": "In our tests on 16 semiconductors with heavy atoms, none an oxide, G₀W₀ from r²SCAN missed the measured band gap by 0.2 eV on average without spin–orbit coupling, and by 0.13 with it."}, "notes": ["For the gap with spin–orbit coupling, each band edge is moved as the coupling moves it in r²SCAN.", "The DFT code gives the quasiparticle levels, and our own scripts extrapolate them in plane waves and k-points and interpolate them onto a denser mesh of k-points.", "Coordinates of k are in the reciprocal axes of the conventional cell."], "structure": {"cell": {"a": 3.884, "b": 19.191, "c": 6.852}, "sites": [["Sc", "4a", 0, 0.1662, 0], ["In", "4a", 0, 0.3608, 0.0144], ["Se", "4a", 0, 0.0838, 0.3145], ["Se", "4a", 0, 0.2454, 0.6566], ["Se", "4a", 0, 0.4135, 0.3617]], "relaxed_in": "r²SCAN+rVV10", "starting_structure": "a calculated one from the Alexandria database"}, "values": {"band_gap_eV": 1.71, "gap_type": "indirect", "valence_top_at": "Γ", "conduction_bottom_at": "zone-boundary point k = (0.5, 0.5, 0.5)", "least_direct_gap_eV": 2.07, "least_direct_gap_at": "Γ", "numerical_error_eV": 0.06, "quasiparticle_weight_at_valence_top": 0.76, "quasiparticle_weight_at_conduction_bottom": 0.77, "gap_between_the_same_states_in_r²SCAN_eV": 0.94, "gap_between_the_same_states_with_bare_exchange_eV": 7.3, "band_gap_with_spin_orbit_eV": 1.64, "least_direct_gap_with_spin_orbit_eV": 2.01}, "ground_state": {"method": "r²SCAN+rVV10", "program": "dft", "energy_above_hull_meV_per_atom": 62, "band_gap_eV": 0.92, "magnetic_order": "none"}, "notes_on_the_results": {"notes": ["G₀W₀ starts from r²SCAN without rVV10, whose gap on this structure is 0.94 eV.", "On 36 k-points, with the screening and the empty bands cut off at 100 eV, G₀W₀'s gap is an unconverged 1.58 eV. Extrapolating the mesh, from 10 and 36 points, changes that by +0.02 eV. Extrapolating the basis, by runs with harder PAW files and cutoffs of up to 260 eV on a coarser mesh, and by a remainder that is fitted to higher cutoffs in small cells, changes it by +0.12 eV. The numerical error is about ±0.06 eV, mostly from the basis."]}, "run_times": {"this_property": ["G₀W₀@r²SCAN quasiparticle energies with their ground state, 4 runs (10 atoms): from 8 s (4 k-points, 652 bands, 100 eV screening cutoff) to 32 s (10 k-points, 652 bands, 100 eV screening cutoff) on 4 vCPUs (AMD EPYC), summing to 82 s.", "G₀W₀@r²SCAN quasiparticle energies with their ground state, 2 runs (10 atoms): 26 s (36 k-points, 652 bands, 100 eV screening cutoff) and 29 s (4 k-points, 2,511 bands, 260 eV screening cutoff) on 16 vCPUs (AMD EPYC).", "r²SCAN+rVV10 single point with band energies, 2 runs (10 atoms, 135 k-points): 10 s (bands at 1 k-point) and 23 s (bands at 9 k-points) on 4 vCPUs.", "r²SCAN single point, 2 runs (10 atoms): 10 s (36 k-points) and 33 s (144 k-points) on 4 vCPUs (Intel Xeon).", "r²SCAN single point with band energies, 2 runs (10 atoms, 135 k-points): 26 s (bands at 24 k-points) and 41 s (bands at 118 k-points) on 4 vCPUs.", "r²SCAN single point with band energies (10 atoms, 135 k-points, bands at 10 k-points): 3 s on one H100 GPU.", "r²SCAN+SOC single point with band energies (10 atoms, 60 k-points, with a search for the band edges over many further k-points): 36 s on 4 vCPUs (Intel Xeon 6975P-C).", "r²SCAN single point with band energies (10 atoms, 135 k-points, bands at 1 k-point): 29 s on 4 vCPUs (Intel Xeon Platinum 8175M).", "Together these used 34 vCPU-minutes and 3 s of an H100."]}}